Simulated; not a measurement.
{"film": "phosphosilicate glass with one P to eight Si", "gas": "NH₃", "method": "Plane-wave PAW DFT in VASP 6.6.1, at Γ, in fixed periodic cells with one neutral molecule or atom of the gas. The learned potential PET-MAD-S 1.6, with D3, proposed the sites and paths, and chose the optimiser's steps. Any structure here was then relaxed on r²SCAN+rVV10's own forces, with a cutoff of 400 eV and VASP's standard PAW datasets for most non-metals. Those settings also gave the vibrations, and leave multiple bonds such as N₂'s about 1% too long. Energies are single points at those structures, with more accurate datasets and a cutoff of 600 eV, in r²SCAN+rVV10, rev-vdW-DF2, PBE0-D3(BJ) and r²SCAN. The last lacks long-range dispersion, and any of them may prefer another site or path than the first's. Spin is assumed to be absent. Energies have no zero-point or thermal term, unless they say so.", "cells": "The film is modelled by 5 periodic cells, with no surface, which were chosen from 12 for a low energy and a wide gap. Each was built from chosen groups, with no dangling bond, by Wooten, Winer and Weaire's bond switching on our own rough springs, at a chosen 2.2 g/cm³, so its chemistry is assumed, and a deposited film has more defects. The learned potential PET-MAD-S 1.6 then relaxed each, with or without a brief anneal, and kept whichever of 50 or more local disturbances lowered it, and r²SCAN+rVV10 relaxed it to zero stress. This case tried 5 of them, with their atoms relaxed again in VASP.", "check_against_measurements": "This case has no verdict of its own. r²SCAN+rVV10's medians, with zero-point energy, were compared with measurements by marks that were set beforehand. For He, Ne, H₂, O₂, Ar and N₂ in plain, melt-quenched amorphous SiO₂ they're 0.07 eV from silica glass's heats of solution on average, and five bind too strongly. That passes the mark of 0.1 eV, but is 64% of their mean size, so it shows little more than that they're small. SiO₂ of ordinary density that was built by bond switching does the same.", "known_errors": "These are in r²SCAN+rVV10, with percentages of the values' mean size. A case's cells scatter by 0.12 eV (33%) on average, as a standard deviation, so a median of five is itself rough. In cells of 22 films, nearly all of light elements, eight k-points, relaxing at the final settings, or single points in a second code (our DFT code) each moved the value by at most 0.006 eV (under 2%) on average, as did eight copies of the cell with one molecule, in the learned potential. A harder search from another seed found a site more than 0.05 eV lower in 1 of 30 cells, by 0.38 eV (57% of that one).", "film_alone": {"atoms_in_a_cell": {"Si": 32, "P": 4, "O": 74}, "density_g_per_cm3": 2.31, "median_gap_at_Γ_eV": {"r²SCAN+rVV10": 5.77, "rev-vdW-DF2": 5.05, "PBE0-D3(BJ)": 7.79, "r²SCAN": 5.9}}, "definitions": "A cell's energy of solution is that of moving one molecule or atom from the vacuum to the lowest site found in that cell, and is negative where it binds. The gas has to stay whole, with no new covalent bond, though it may bind to a metal's ion, and H₂O, NH₃, HF and H₂ to any cation. The potential relaxed it from dozens of starts in each cell, and r²SCAN+rVV10 from the lowest few of those. A real film also has rare sites that cells so small lack, which could hold the first of a gas more tightly. The gas's vibrations are harmonic, with the film held. One whose force constant is negative or under 0.05 eV/Å² is listed as soft, and is raised to that wherever it's used. The film's strain energy is that of its atoms as they stand, with the gas taken away, minus the relaxed film's. Two of the film's atoms count as bonded up to 0.33 Å beyond their covalent radii's sum, but not a metal to a metal, Si or Ge, nor two cations that only share an edge. A bond is listed as broken or made only if their distance also changes by more than 0.5 Å.", "cells_with_a_value": 5, "free_gas_in_r²SCAN+rVV10": {"bonds_Å": [1.017, 1.017, 1.018], "wavenumbers_per_cm": [1030, 1650, 1650, 3460, 3580, 3580]}, "median_energy_of_solution_eV": {"r²SCAN+rVV10": -0.78, "rev-vdW-DF2": -0.72, "PBE0-D3(BJ)": -0.73, "r²SCAN": -0.51}, "methods_with_dispersion_agree": {"on_the_sign": true, "spread_eV": 0.06, "as_a_percent_of_r²SCAN+rVV10's": 8}, "r²SCAN+rVV10's_median_with_the_gas's_zero-point_energy_eV": -0.6, "by_cell": {"cell 1": {"energy_above_the_free_gas_eV": {"r²SCAN+rVV10": -0.78, "rev-vdW-DF2": -0.72, "PBE0-D3(BJ)": -0.73, "r²SCAN": -0.51}, "r²SCAN+rVV10": {"zero-point_energy_above_the_free_gas's_eV": 0.18, "gas's_wavenumbers_per_cm": [270, 340, 370, 450, 810, 890, 1330, 1620, 1650, 3300, 3360, 3520], "gas's_bonds_Å": [1.019, 1.029, 1.031], "nearest_contacts_Å": "H···O 1.91, H···O 1.94, N···Si 1.97, H···O 2.08, H···O 2.31, H···O 2.42", "gas's_Bader_charge": 0.02, "from_its_centre_to_the_untouched_film's_nearest_atom_Å": 2.22, "film's_largest_move_Å": "O 0.36", "film's_strain_energy_eV": 1.43, "film's_bonds_changed": "none", "gas's_atoms_from_its_centre_Å": "N -0.03 -0.04 -0.04; H 0.19 0.84 -0.50; H -0.62 0.20 0.76; H 0.84 -0.47 0.30", "film's_atoms_within_4_Å_of_that_centre": "Si -0.84 -1.35 -1.26; O 0.57 -1.20 -2.14; O -1.29 -2.21 0.16; O -1.98 -0.28 -1.76; O 1.62 -2.15 0.75; O -1.97 -0.53 1.96; O -2.45 1.62 0.06; O 1.06 2.73 -0.44; P -1.61 -1.90 1.63; O 0.81 1.34 -2.67; Si -2.99 0.89 -1.28; O -0.29 -2.34 2.45; Si 0.93 -0.16 -3.30; Si 1.72 2.43 -1.90; P 1.16 -2.77 1.98; O -1.60 2.19 2.45; O -1.36 -2.70 -2.20; Si -2.91 2.20 1.49"}}, "cell 2": {"energy_above_the_free_gas_eV": {"r²SCAN+rVV10": -0.7, "rev-vdW-DF2": -0.63, "PBE0-D3(BJ)": -0.68, "r²SCAN": -0.45}, "r²SCAN+rVV10": {"zero-point_energy_above_the_free_gas's_eV": 0.17, "gas's_wavenumbers_per_cm": [180, 300, 340, 400, 730, 790, 1370, 1620, 1660, 3280, 3480, 3540], "gas's_bonds_Å": [1.02, 1.021, 1.033], "nearest_contacts_Å": "H···O 1.80, N···Si 2.01, H···O 2.29, N···O 2.47, N···O 2.49, H···O 2.50", "gas's_Bader_charge": 0.05, "from_its_centre_to_the_untouched_film's_nearest_atom_Å": 2.41, "film's_largest_move_Å": "Si 0.35", "film's_strain_energy_eV": 1.34, "film's_bonds_changed": "none", "gas's_atoms_from_its_centre_Å": "N 0.02 0.01 -0.07; H 0.16 0.85 0.49; H -0.97 -0.22 0.02; H 0.52 -0.75 0.44", "film's_atoms_within_4_Å_of_that_centre": "Si 0.65 0.15 -1.97; O 2.15 0.21 -1.29; O 0.06 -1.36 -2.15; O -0.49 1.31 -2.28; O 0.94 -1.90 1.74; O -2.10 1.98 -0.34; O 0.34 2.92 -0.47; Si -0.95 2.55 -1.36; O -3.31 0.12 1.05; O 1.90 1.11 2.86; Si -3.44 1.09 -0.26; O -0.42 2.15 2.92; Si 0.58 -2.85 -2.34; Si 3.65 -0.30 -1.11; O 0.85 -3.63 -0.95; O 1.33 0.34 -3.61; O -3.53 0.10 -1.56"}}, "cell 3": {"energy_above_the_free_gas_eV": {"r²SCAN+rVV10": -0.75, "rev-vdW-DF2": -0.64, "PBE0-D3(BJ)": -0.73, "r²SCAN": -0.5}, "r²SCAN+rVV10": {"zero-point_energy_above_the_free_gas's_eV": 0.17, "gas's_wavenumbers_per_cm": [190, 220, 330, 420, 780, 890, 1370, 1580, 1620, 3380, 3480, 3500], "gas's_bonds_Å": [1.023, 1.024, 1.024], "nearest_contacts_Å": "N···Si 1.99, H···O 2.01, H···O 2.28, N···O 2.39, N···O 2.51, N···O 2.69", "gas's_Bader_charge": 0.06, "from_its_centre_to_the_untouched_film's_nearest_atom_Å": 2.05, "film's_largest_move_Å": "O 0.54", "film's_strain_energy_eV": 1.46, "film's_bonds_changed": "none", "gas's_atoms_from_its_centre_Å": "N -0.01 -0.06 -0.02; H 0.64 0.36 -0.69; H -0.83 0.56 -0.01; H 0.36 -0.03 0.93", "film's_atoms_within_4_Å_of_that_centre": "Si -0.59 -1.93 -0.37; O -1.37 -1.68 1.10; O -0.64 -1.44 -2.02; O 0.86 -2.61 -0.05; O -0.41 1.02 -2.60; O 2.82 -0.92 0.24; O 0.86 0.51 2.81; P -1.00 -0.28 -2.96; O 1.11 2.67 1.30; Si 2.41 -2.38 -0.33; Si 1.83 1.77 2.44; O -1.50 -3.27 -0.81; Si -2.84 -1.95 1.67; Si 3.80 0.27 0.69; O 3.19 1.13 1.90; O -2.57 -0.24 -3.01; O -1.96 1.54 3.10"}}, "cell 4": {"energy_above_the_free_gas_eV": {"r²SCAN+rVV10": -0.93, "rev-vdW-DF2": -0.82, "PBE0-D3(BJ)": -0.92, "r²SCAN": -0.67}, "r²SCAN+rVV10": {"zero-point_energy_above_the_free_gas's_eV": 0.17, "gas's_wavenumbers_per_cm": [240, 260, 340, 410, 760, 800, 1320, 1600, 1660, 3340, 3470, 3530], "gas's_bonds_Å": [1.021, 1.022, 1.03], "nearest_contacts_Å": "N···Si 1.98, H···O 2.07, H···O 2.17, N···O 2.46, N···O 2.48, N···O 2.57", "gas's_Bader_charge": 0.06, "from_its_centre_to_the_untouched_film's_nearest_atom_Å": 2.25, "film's_largest_move_Å": "O 0.50", "film's_strain_energy_eV": 1.42, "film's_bonds_changed": "none", "gas's_atoms_from_its_centre_Å": "N 0.02 0.02 0.06; H -0.79 0.51 -0.33; H 0.79 0.13 -0.61; H -0.21 -0.97 0.10", "film's_atoms_within_4_Å_of_that_centre": "Si 0.53 0.67 1.86; O 1.71 -0.49 1.77; O 0.11 2.21 1.22; O -0.82 0.04 2.49; O 2.46 1.28 -0.21; O 1.55 -0.08 -2.63; O 0.68 2.59 -1.49; O -2.96 -1.00 -0.77; O 1.36 -2.41 -1.68; Si -2.01 -1.00 2.56; P 2.14 2.48 -0.99; O -1.66 -2.42 1.85; P 1.63 -1.50 -2.95; O 1.14 1.39 3.25; O -3.30 -0.39 1.83; O -1.80 -1.57 -2.99; Si 3.27 -0.82 1.82; O -1.90 3.00 -1.74"}}, "cell 5": {"energy_above_the_free_gas_eV": {"r²SCAN+rVV10": -0.79, "rev-vdW-DF2": -0.76, "PBE0-D3(BJ)": -0.78, "r²SCAN": -0.56}, "r²SCAN+rVV10": {"zero-point_energy_above_the_free_gas's_eV": 0.16, "gas's_wavenumbers_per_cm": [170, 200, 270, 400, 750, 780, 1340, 1620, 1630, 3420, 3510, 3520], "gas's_bonds_Å": [1.021, 1.022, 1.023], "nearest_contacts_Å": "N···Si 2.00, H···O 2.06, N···O 2.40, H···O 2.48, N···O 2.50, N···O 2.59", "gas's_Bader_charge": 0.07, "from_its_centre_to_the_untouched_film's_nearest_atom_Å": 2.26, "film's_largest_move_Å": "O 0.39", "film's_strain_energy_eV": 1.19, "film's_bonds_changed": "none", "gas's_atoms_from_its_centre_Å": "N -0.02 0.05 -0.05; H 0.74 0.34 0.58; H -0.81 -0.16 0.56; H 0.28 -0.83 -0.48", "film's_atoms_within_4_Å_of_that_centre": "Si -0.44 1.57 -1.28; O -0.70 2.33 0.19; O 1.12 1.36 -1.85; O -1.61 0.64 -2.00; O 0.62 -2.84 -0.81; O 1.44 -2.55 1.52; O -1.86 -1.71 2.19; O -0.85 -1.71 -2.75; O -1.63 0.74 2.88; Si -2.06 -0.63 -2.88; Si 0.25 -2.81 -2.39; O -2.72 -2.51 -0.15; Si 0.64 -3.64 0.59; O -0.74 2.97 -2.15; Si -1.32 3.58 0.97; Si -2.23 -3.01 1.30"}}}, "run_times": ["r²SCAN+rVV10 relaxation and vibrations of the free gas, in VASP (4 atoms): 650 s on 16 vCPUs (Intel Xeon).", "single points in r²SCAN+rVV10, then rev-vdW-DF2, then r²SCAN, then PBE0-D3(BJ), in VASP, 16 runs (4 to 114 atoms): 165 to 1,595 s each on 16 vCPUs (AMD EPYC, Intel Xeon).", "r²SCAN+rVV10 relaxation of the film alone, in VASP, 14 runs (110 atoms): 235 to 817 s each on 16 vCPUs (AMD EPYC, Intel Xeon).", "the search for sites and paths with the learned potential PET-MAD-S 1.6, 5 runs (114 atoms): 5,751 to 10,999 s each on 16 vCPUs (AMD EPYC, Intel Xeon).", "r²SCAN+rVV10 relaxation of the gas at a site, in VASP, 18 runs (114 atoms): 163 to 318 s each on 16 vCPUs (AMD EPYC, Intel Xeon).", "r²SCAN+rVV10 search for the saddle at a top, in VASP, 18 runs (114 atoms): 303 to 778 s each on 16 vCPUs (AMD EPYC, Intel Xeon).", "r²SCAN+rVV10 relaxations from both sides of the highest top, in VASP, 5 runs (114 atoms): 857 to 1,656 s each on 16 vCPUs (AMD EPYC, Intel Xeon).", "single points in r²SCAN+rVV10, in VASP, 10 runs (110 atoms): 227 to 555 s each on 16 vCPUs (AMD EPYC, Intel Xeon).", "r²SCAN+rVV10 vibrations of the gas in the held film, in VASP, 10 runs (114 atoms): 915 to 1,870 s each on 16 vCPUs (AMD EPYC, Intel Xeon)."]}